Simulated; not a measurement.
{"formula": "MnFeIrAl", "space_group": "F-43m", "property": "magnetocrystalline anisotropy and orbital moments", "method": {"name": "r²SCAN with spin–orbit coupling, in the projected form, by second variation, summed by tetrahedra", "program": "dft", "known_error": "On 20 ferromagnetic metals in our tests, given their measured structures and orders, it had the measured easy direction for 16 and the anisotropy constant within a factor of two for 10, but another order can reverse its sign. r²SCAN has no unique form for spins that can tilt. On 60 random magnets with small cells, in the DFT code but with smearing, older PAW data and coarser k-meshes, the spin–orbit part in its multicollinear form, which we trust less, differed from the projected form's by a median of 21%, and had the other sign for 6. In the projected form, second variation came within 10% of self-consistent runs for 56 of the 58 of those that had both."}, "notes": ["With so heavy an element, second variation can be a third off a self-consistent result.", "The anisotropy is for 0 K, and includes the dipolar energy. We haven't tested the orbital moments against measurements.", "The remaining notes are on the crystal's structure and ground state.", "r²SCAN puts the magnetic metals Cr, Fe and Co too low in energy beside many of their compounds, so one that has been made can seem unstable, most of all where that element is among its competing phases.", "r²SCAN can give a metal moments that are too large, or that the real one lacks, and can choose the wrong order."], "caution": "The crystal's structure or ground state is in some doubt; see the notes after the results.", "structure": {"cell": {"a": 5.95}, "sites": [["Mn", "4a", 0, 0, 0], ["Fe", "4c", 0.25, 0.25, 0.25], ["Ir", "4d", 0.75, 0.75, 0.75], ["Al", "4b", 0.5, 0.5, 0.5]], "relaxed_in": "r²SCAN", "starting_structure": "a calculated one from the Open Quantum Materials Database"}, "values": {"anisotropy_constant_MJ_per_m3": -3.46, "anisotropy_energy_meV_per_magnetic_atom": -0.57, "easy_plane_at_right_angles_to": "[1 −1 1]", "direction_is_clear_of_the_k_point_error": true, "orbital_moments_μB": {"spins along [1 −1 1]": {"Mn": 0.037, "Fe": 0.022, "Ir": -0.005, "Al": -0.006}, "spins along [110]": {"Mn": 0.045, "Fe": 0.052, "Ir": -0.003, "Al": -0.001}}}, "ground_state": {"method": "r²SCAN", "program": "dft", "energy_above_hull_meV_per_atom": 87, "magnetic_order": "antiferromagnetic"}, "notes_on_the_results": {"notes": ["In the calculated order, spins are opposed in 1/4 of the Fe–Mn pairs at 2.58 Å. The real crystal's pattern can be another.", "Spin–orbit coupling is added to the collinear state by second variation. In r²SCAN the spin moments within atomic spheres are Mn ±3.46, Fe ±2.22, Ir ±0.09 μB. The magnetic atoms are taken to be those of Mn and Fe.", "The spins lie in the plane at right angles to [1 −1 1]. Along [1 −1 1] they cost 0.57 meV per magnetic atom more, so K = −3.46 MJ/m³, to within about 0.35 from the k-points and how they are summed. The order has less symmetry than the crystal, and this is for the domain whose spins are reversed by the shortest step along [101] and kept by that along [011].", "In meV per magnetic atom, the energy along [110] less that along [1 −1 1] is made of −0.324 from spin–orbit coupling in second variation with smearing, −0.116 from removing the smearing and −0.130 from the dipolar fields between the atoms (without a sample's shape). Half the change in each element's spin–orbit energy is Mn +0.012, Fe −0.064, Ir −0.270, Al −0.001. That splits what two elements cause together equally between them, and would add up to the first part if second order were exact.", "Orbital moments are means over a site's atoms, projected on orthogonalised (Löwdin) atomic orbitals, in second variation, and positive where parallel to the atom's spin.", "The dipolar part is summed over the spin density of the run without spin–orbit coupling. It leaves out each atom's field on itself, taking an atom to be all the points that lie nearest to it.", "In its projected form, r²SCAN sees the spin density only along the direction that is being tested, so a tilt of the spins away from that direction has no exchange field.", "The finest k-mesh has 10,584 points. The directions' energies are summed on it by tetrahedra, which have no smearing but converge more slowly with the k-mesh. The density, the spin and orbital moments and the elements' shares have a Gaussian smearing of 0.1 eV. The PAW data and the cutoff, of 627 eV, are the defaults of the DFT code.", "The remaining notes are on the crystal's structure and ground state.", "In its magnetic order, a distortion strains the crystal by up to 1.1% and shifts atoms by up to 0.04 Å, which is averaged out in the structure that is given."]}, "run_times": {"this_property": ["r²SCAN single point (8 atoms, 392 k-points, spin-polarised): 20 s on 4 vCPUs (Intel Xeon).", "NumPy and SciPy, dipolar sum over the spin density: 3 s on 4 vCPUs (Intel Xeon).", "r²SCAN single point with force-theorem magnetic anisotropy, continued from the converged state, 3 runs (8 atoms, 392 k-points, spin-polarised): from 52 s to 7.3 min (10,584-point k-mesh for the non-self-consistent bands) on 4 vCPUs (Intel Xeon), summing to 12 min.", "Together these used 49 vCPU-minutes."]}}